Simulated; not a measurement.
{"what": "The least recoil energy that knocks F off a surface, as in sputtering and in the ion step of plasma atomic layer etching", "surface": "bare cubic TaN(100), then modified (N replaced by 3 F: 1 in the cell, or 1.3 per nm²)", "kick": "It's given to the F atom, along the outward normal.", "series": "Other records change the material, its ending, the modifier, its coverage, the kicked atoms or the angle.", "method": "Born–Oppenheimer molecular dynamics in plane-wave PAW DFT, with r²SCAN in VASP, a cutoff of 400 eV and no dipole correction. It has a shifted 2×2 mesh, Gaussian smearing of 0.2 eV, whose free energy it follows, and the PAW files F, N and Ta_pv.", "search": "The kicked atoms are given one common velocity, and the rest start still, at 0 K. Velocity Verlet moves them on VASP's forces, with no thermostat and a time step that keeps each move under about 0.1 Å. As bonds stretch, the electrons are solved again from spin-polarised starts, and a lower state is taken. A trial near the threshold then goes back to about where that state became the lower. The energy that it still gains is added to the outward motion of the kicked atoms and their ligands. A trial ends once the leading atom has turned back, or has come clear, with whatever it carries, by 2.5 Å more than the covalent radii's sum and at least 4 Å, or by 0.8 Å less once it's over the whole slab and pulled by under 0.2 eV/Å. One that does neither in 1.6 ps or 700 steps, or that nears the slab's next image, counts as not leaving. One that is clear counts as leaving if it has energy to spare. That is its kinetic energy along the normal, less the binding that remains and the numerical drift of the total energy, of which a hot molecule, or one with atoms that weren't kicked, is charged only its rise's share. The binding comes from the slab and the fragment calculated apart, each neutral and as it stands. Kicks are tried until one that takes it off and one that doesn't lie within 6%. That assumes that a stronger kick never does less, which can fail where the atom runs into others or can take them with it. Where that seemed likely, a weaker kick was tried too.", "limits": "This is one site and one direction, and counts only the first flight. What leaves is taken to be neutral, and the electrons stay in their lowest state that was found. Their total spin is free to change, which a real flight may be too quick for, and would then cost more. There are no vibrations, which would spread the threshold, and no spin–orbit coupling, which would lower it for a heavy open-shell atom. It isn't the ion energy at which sputtering begins, since an ion passes on only part of its energy, and that has to be turned outwards.", "check_against_measurements": "Three thresholds in r²SCAN were checked against electron-beam damage. A threshold's largest part is the energy to free an atom, which was checked by 24 elements' cohesive energies, without zero-point or spin–orbit terms. In r²SCAN those are a mean of 0.36 eV (6%) off, and the differences between elements 0.51 eV (25%), of which 94% have the right sign. The three thresholds meet the marks that were set beforehand, and those differences miss theirs, of 20%. Neither check has a surface of this sort, so it's unchecked.", "slab": "Ta₃₂F₃N₃₁, over 77 Å². The slab was cut from the bulk crystal, with 4 atomic layers. The lowest 2 are held at the bulk's places. The modified layer is the lowest, in r²SCAN+rVV10 in our DFT code, of those that learned potentials proposed after 4,940 trial structures. A plasma leaves a layer that is less ordered, and often thicker. A search found a rearranged form of the unmodified surface that r²SCAN+rVV10 puts 0.93 eV a cell lower, which wasn't used. Its lattice is r²SCAN+rVV10's, from our DFT code. Its free atoms were relaxed in r²SCAN in VASP, to a largest force of 0.03 eV/Å.", "threshold_in_r²SCAN": {"eV": 6.1, "between_eV": [5.972, 6.3], "found": "where the spare energy vanishes, by interpolation", "the_F_leaves_just_above_it_as": "F", "ratio_to_the_frozen_removal_energy": 1.0}, "doubts": ["Some of these results are doubtful; see the notes after them."], "the_kicked_atoms": {"about": "In r²SCAN, before the kick. Bonds are judged by distance, up to 1.25 times the covalent radii's sum, but none is counted between a compound's cations, and only one for an H on a non-metal. Bader's charges scatter by about 0.1 e between like atoms.", "kicked_mass_Da": 19.0, "depth_of_the_F_under_the_highest_atom_Å": 0.0, "bonds_to_the_rest_Å": {"F–Ta": [1.92]}, "Bader_charges_e": {"the_kicked_F": -0.69, "mean_of_the_atoms_that_hold_it": {"Ta": 2.27}}}, "frozen_removal_energy": {"about": "The energy to take the kicked atoms far away with every atom frozen, theirs and the slab's, as single points on the r²SCAN structure. The slab and the free atoms are each neutral, and each the lowest that a few starting spins led to. The other methods start from r²SCAN's electronic states, and only rVV10 has long-range dispersion. Nothing relaxes, so it's more than a desorption energy.", "eV": {"r²SCAN": 6.12, "r²SCAN+rVV10": 6.16, "PBEsol": 6.3, "RPBE": 5.75}, "the_methods": "agree that it costs energy", "spread_eV": 0.54, "spread_%_of_r²SCAN's": 8.9, "moments_in_r²SCAN_μB": {"free F": 1, "the slab that is left": 0.21}}, "trials_in_r²SCAN": [{"kick_eV": 5.972, "outcome": "F comes clear, but would fall back", "after_fs": 62, "steps_calculated": 33, "highest_rise_Å": 2.93, "kinetic_energy_along_the_normal_eV": 1.16, "binding_that_remains_eV": 1.27, "spare_eV": -0.12, "gained_by_changes_of_spin_state_eV": 0.01, "drift_of_the_total_energy_%_of_the_kick": 0.0}, {"kick_eV": 6.3, "outcome": "F leaves", "after_fs": 57, "steps_calculated": 33, "highest_rise_Å": 2.94, "kinetic_energy_along_the_normal_eV": 1.49, "binding_that_remains_eV": 1.28, "spare_eV": 0.19, "gained_by_changes_of_spin_state_eV": 0.03, "drift_of_the_total_energy_%_of_the_kick": 0.3}, {"kick_eV": 8.861, "outcome": "F leaves", "after_fs": 36, "steps_calculated": 30, "highest_rise_Å": 2.68, "kinetic_energy_along_the_normal_eV": 4.07, "binding_that_remains_eV": 1.38, "spare_eV": 2.73, "gained_by_changes_of_spin_state_eV": 0.01, "drift_of_the_total_energy_%_of_the_kick": -0.5}], "the_slowest_flight_that_left": {"about": "In r²SCAN, after the kick of 6.3 eV. The rise, the kinetic energy and the pull are along the normal, for the centre of mass of the kicked atoms with any ligands that hung on them, less any that have broken away. Their moment is that within the PAW spheres, which hold only part of it.", "columns": ["fs", "rise_Å", "kinetic_energy_eV", "the_cell's_potential_energy_eV", "pull_back_eV_per_Å", "moment_μB"], "rows": [[7.01, 0.54, 4.93, 1.37, 3.35, 0.0], [15.27, 1.07, 3.38, 2.9, 2.47, 0.0], [23.46, 1.51, 2.47, 3.78, 1.65, 0.0], [34.96, 2.04, 1.87, 4.37, 0.79, 0.28], [47.8, 2.58, 1.6, 4.65, 0.45, 0.37]], "hardest_pull_eV_per_Å": 3.35, "at_a_rise_of_Å": 0.54, "as_F_comes_clear": {"angle_from_the_normal_deg": 2, "kinetic_energy_of_its_sideways_motion_eV": 0.0, "kinetic_energy_of_the_slab_eV": 0.06, "largest_move_of_an_atom_of_the_slab_Å": 0.22}}, "least_energy_of_a_particle_that_could_give_the_kick": {"about": "By the kinematics of one elastic head-on collision, from the r²SCAN threshold. They hold only for one direct hit from behind the atom, as by an electron that has crossed a thin foil, and aren't thresholds for a plasma's ions.", "an_ion_eV": {"He": 10.6, "Ne": 6.11, "Ar": 6.98, "Kr": 10.1, "Xe": 13.8}, "an_electron_keV": 50.3}, "tests_of_the_method": {"The frozen removal energy in r²SCAN on a shifted 4×4 mesh": {"eV": 6.08, "difference_eV": -0.04, "difference_%": -0.7}}, "structure": {"about": "In Å, with atoms counted from 0.", "cell": [[8.774, 0.0, 0.0], [0.0, 8.774, 0.0], [0.0, 0.0, 22.6]], "symbols": ["Ta", "Ta", "Ta", "Ta", "Ta", "Ta", "Ta", "Ta", "N", "N", "N", "N", "N", "N", "N", "N", "Ta", "Ta", "Ta", "Ta", "Ta", "Ta", "Ta", "Ta", "N", "N", "N", "N", "N", "N", "N", "N", "Ta", "Ta", "Ta", "Ta", "Ta", "Ta", "Ta", "Ta", "N", "N", "N", "N", "N", "N", "N", "N", "Ta", "Ta", "Ta", "Ta", "Ta", "Ta", "Ta", "Ta", "N", "N", "N", "N", "N", "N", "F", "N", "F", "F"], "positions": [[2.194, 4.387, 2.0], [4.387, 6.581, 2.0], [2.194, 0.0, 2.0], [4.387, 2.194, 2.0], [6.581, 4.387, 2.0], [0.0, 6.581, 2.0], [6.581, 0.0, 2.0], [0.0, 2.194, 2.0], [4.387, 4.387, 2.0], [6.581, 6.581, 2.0], [4.387, 0.0, 2.0], [6.581, 2.194, 2.0], [0.0, 4.387, 2.0], [2.194, 6.581, 2.0], [0.0, 0.0, 2.0], [2.194, 2.194, 2.0], [4.387, 4.387, 4.194], [6.581, 6.581, 4.194], [4.387, 0.0, 4.194], [6.581, 2.194, 4.194], [0.0, 4.387, 4.194], [2.194, 6.581, 4.194], [0.0, 0.0, 4.194], [2.194, 2.194, 4.194], [6.581, 4.387, 4.194], [0.0, 6.581, 4.194], [6.581, 0.0, 4.194], [0.0, 2.194, 4.194], [2.194, 4.387, 4.194], [4.387, 6.581, 4.194], [2.194, 0.0, 4.194], [4.387, 2.194, 4.194], [6.5, 4.528, 6.39], [0.111, 6.496, 6.565], [6.485, 0.149, 6.488], [0.169, 2.118, 6.456], [2.143, 4.498, 6.531], [4.504, 6.476, 6.51], [2.074, 0.14, 6.391], [4.563, 2.097, 6.408], [-0.082, 4.301, 6.411], [2.322, 6.705, 6.459], [-0.132, -0.08, 6.42], [2.392, 2.318, 6.399], [4.322, 4.276, 6.461], [6.713, 6.734, 6.34], [4.26, -0.104, 6.409], [6.766, 2.354, 6.398], [0.025, 4.354, 8.615], [2.148, 6.596, 8.547], [-0.009, -0.095, 8.499], [2.146, 2.312, 8.452], [4.329, 4.478, 8.69], [6.479, 6.564, 8.383], [4.476, -0.029, 8.459], [6.596, 2.125, 8.446], [2.182, 4.449, 8.856], [2.271, 0.117, 8.571], [4.408, 2.185, 8.625], [6.626, -0.053, 8.841], [-0.008, 2.157, 8.702], [6.544, 4.359, 8.58], [8.621, 4.681, 10.492], [4.282, -2.13, 8.838], [0.776, 7.359, 10.006], [4.476, 4.341, 10.603]], "held_atoms": [0, 1, 2, 3, 4, 5, 6, 7, 8, 9, 10, 11, 12, 13, 14, 15, 16, 17, 18, 19, 20, 21, 22, 23, 24, 25, 26, 27, 28, 29, 30, 31], "kicked_atoms": [65], "direction_of_the_kick": [0, 0, 1], "moves_of_over_0.2_Å_by_the_end_of_the_trial_at_6.3_eV": {"N 44": [0.0, 0.0, 0.22], "F 65": [-0.06, 0.04, 2.94]}}, "notes_on_the_results": {"doubts": ["At 5.972 eV much binding remained where the trajectory stopped, 1.27 eV (21% of the kick). That usually means that the fragment still shares charge with the slab, which r²SCAN exaggerates. Any further loss to the slab is neglected.", "At 6.3 eV much binding remained where the trajectory stopped, 1.28 eV (20% of the kick). That usually means that the fragment still shares charge with the slab, which r²SCAN exaggerates. Any further loss to the slab is neglected."]}, "run_times": ["r²SCAN relaxation in VASP (66 atoms): 1,344 s on 32 vCPUs (AMD EPYC).", "single point in VASP (r²SCAN), 7 runs (65 to 66 atoms): 214 to 2,102 s each on 32 vCPUs (AMD EPYC, Intel Xeon).", "single points of a free atom or molecule in VASP, in several spin states (r²SCAN) (1 atoms): 45 s on 16 vCPUs (AMD EPYC).", "a leg of a r²SCAN trajectory in VASP, 7 runs (66 atoms): 3,550 to 5,279 s each on 32 vCPUs (AMD EPYC, Intel Xeon).", "single points in VASP (r²SCAN, r²SCAN+rVV10, PBEsol, RPBE), 2 runs (65 to 66 atoms): 358 to 579 s each on 32 vCPUs (Intel Xeon).", "single points of a free atom or molecule in VASP, in several spin states (r²SCAN, r²SCAN+rVV10, PBEsol, RPBE) (1 atoms): 59 s on 16 vCPUs (AMD EPYC).", "r²SCAN single point in VASP, with Bader's charges by critic2 (66 atoms): 322 s on 32 vCPUs (AMD EPYC)."]}